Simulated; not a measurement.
{"formula": "AgSbTe2", "space_group": "R-3m", "property": "electric field gradients and quadrupole couplings", "method": {"name": "r²SCAN+rVV10", "program": "dft", "known_error": "In our tests on 74 crystals, 83 quadrupole couplings of various elements lay typically 10% from the measured ones, and within 25% four times in five, though small ones can be far off."}, "notes": ["The gradients are for atoms at rest. Vzz is the tensor's principal value of largest size. A coupling is the size of eQVzz/h, for the isotope's tabulated quadrupole moment Q (Stone, IAEA, INDC(NDS)-0833, 2021).", "Spin–orbit coupling is left out, which can move the gradients at and beside Sb and Te. In our tests it moved some heavy elements' by next to nothing, and Bi's in Bi₂Se₃ by over half.", "The remaining notes are on the crystal's structure and ground state.", "r²SCAN+rVV10 puts Cu's and Ag's filled d levels too high, so such a compound's gap is typically 0.6 to 1.1 eV too narrow, and can close."], "caution": "Some of these results are doubtful; see the notes after them.", "values": {"sites": {"Ag": {"Vzz_1e21_V_per_m2": 0.42, "asymmetry": 0.0}, "Sb": {"Vzz_1e21_V_per_m2": -0.15, "asymmetry": 0.0, "Vzz_axis": "along c", "isotope": "121Sb", "quadrupole_coupling_size_MHz": 1.99, "highest_NQR_line_MHz": 0.597}, "Te": {"Vzz_1e21_V_per_m2": 1.1, "asymmetry": 0.0}}}, "structure": {"cell": {"a": 4.314, "c": 20.698}, "sites": [["Ag", "3a", 0, 0, 0], ["Sb", "3b", 0, 0, 0.5], ["Te", "6c", 0, 0, 0.2542]], "relaxed_in": "r²SCAN+rVV10", "starting_structure": "a calculated one from the Materials Project"}, "ground_state": {"method": "r²SCAN+rVV10", "program": "dft", "energy_above_hull_meV_per_atom": 11, "magnetic_order": "none"}, "notes_on_the_results": {"notes": ["By Löwdin's projections, Sb's p orbital along the axis of Vzz holds 0.91 electrons, and the two across it 0.92 each on average. These counts move charge from anions to cations, so they compare only between sites with like neighbours, and to about 0.03 electron. So small an imbalance says little about the gradient.", "At Ag and Te, a coarser mesh of k-points may change the gradient by up to a quarter, or by 0.04 × 10²¹ V/m² where it is small."]}, "run_times": {"this_property": ["r²SCAN+rVV10 single point with electric field gradients, 2 runs (4 atoms): 6 s (4,000 k-points) and 12 s (8,788 k-points) on 16 vCPUs (AMD EPYC).", "r²SCAN+rVV10 single point (4 atoms, 2,048 k-points): 12 s on 4 vCPUs (AMD EPYC).", "Together these used 5.6 vCPU-minutes."]}}